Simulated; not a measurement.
{"formula": "MnNi3", "space_group": "P6_3/mmc", "property": "orbital make-up of the electronic states", "method": {"name": "r²SCAN, with Löwdin's projections of the states", "program": "our DFT code", "known_error": "In our tests on 61 crystals, our DFT code and VASP agreed within 0.05 eV on a centre and 1 point on a share nine times in ten, but another choice of orbitals often changes a share by 10 to 60% of itself, and typically moves a centre by 0.1 eV, or by 0.3 for an early metal's d and 0.7 for a metal's p."}, "notes": ["Our DFT code projects the states on free atoms' orbitals, made orthogonal by Löwdin's method, and our own script averages over energy, so counts and shares are approximate.", "A shell's centre is the mean energy of the middle 80% of its filled states, over all its element's atoms, and its marks are the means around their 10% and 90% points. Its count includes its share of the bonds, so a formally empty shell has one too.", "Energies are from the Fermi level, and states are counted down to −12 eV. A shell may have gaps between its marks, so its centre is a mean and needn't be a level. Weight in a distant band can pull a mark far out, and the centre too.", "Densities of states are of both spins, and are converged to about 5%, except beside narrow peaks and in dips. Those at the Fermi level are averaged over about 0.1 eV, so beside a steep edge they take in its tail.", "The rest of the states lies in shells that aren't named, such as most elements' outer s, or in no orbital, as between the atoms. Most metals' empty p shells aren't projected on, so their neighbours' counts and shares take in part of that weight.", "The remaining notes are on the crystal's structure and ground state.", "r²SCAN can give a metal moments that are too large, or that the real one lacks, and can choose the wrong order."], "structure": {"cell": {"a": 5.036, "c": 4.093}, "sites": [["Mn", "2c", "1/3", "2/3", 0.25], ["Ni", "6h", 0.837, 0.674, 0.25]], "relaxed_in": "r²SCAN", "starting_structure": "a calculated one from the Alexandria database"}, "values": {"filled_shells": {"Mn 3d": {"electrons_per_atom": 5.7, "centre_eV": -2.6, "lower_mark_eV": -4.7, "upper_mark_eV": -0.8}, "Ni 3d": {"electrons_per_atom": 8.8, "centre_eV": -2.22, "lower_mark_eV": -4.1, "upper_mark_eV": -0.8}}, "states_at_the_fermi_level_per_eV_per_atom": 0.65, "mean_states_per_eV_per_atom_in_ranges_from_the_fermi_level": {"−1.5 to 0 eV": 1.82, "−0.3 to 0 eV": 0.62, "0 to 0.3 eV": 0.67, "0 to 1.5 eV": 0.5}, "shares_at_the_fermi_level_percent": {"Ni 3d": 64, "Mn 3d": 14, "the rest": 22}, "states_at_the_fermi_level_per_eV_per_atom_of_its_element": {"Mn 3d": 0.37, "Ni 3d": 0.55}}, "ground_state": {"method": "r²SCAN", "program": "our DFT code", "energy_above_hull_meV_per_atom": 32, "magnetic_order": "ferromagnetic"}, "notes_on_the_results": {"notes": ["Within 1.5 eV of the Fermi level the density of states, per eV and atom and averaged over about 0.1 eV, is highest (2.88) at −0.90 eV. Within 1.5 eV of the Fermi level it is lowest (0.17) at +0.75 eV.", "The remaining notes are on the crystal's structure and ground state.", "The crystal lies 32 meV per atom above another structure of this formula, a measured one (COD 1523338) in space group Pm-3m."]}, "run_times": {"this_property": ["Our DFT code, r²SCAN single point with density of states (8 atoms, 576 k-points, 3,600-point k-mesh for the density of states, spin-polarised): 23 s on 16 vCPUs (AMD EPYC)."]}}